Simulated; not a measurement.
{"formula": "Mn2RhPt", "space_group": "P4/mmm", "property": "magnetic ground state among collinear orders", "method": {"name": "r²SCAN", "program": "dft", "known_error": "On metals of V to Ni other than oxides and halides in our tests, it told rightly whether a magnet has a net moment or is an antiferromagnet in 82 of 96, made strong magnets' net moments 14% too large on average, and gave moments to 13 of 22 that have no magnetic order. Its competing phases and elements may have used any of our builds. Put on one zero, their energies agreed within 0.13 meV per atom in nine of ten, but about one magnetic run in fifty ended in another state."}, "notes": ["The moments are spins alone, and a site's is that within a sphere whose radius is about 0.4 of its atom's shortest bond.", "The values with spin–orbit coupling rest on a further run, with no atom moved and the spins started along c. All the others leave it out.", "Plain r²SCAN's moments in the antiferromagnetic metals that we tested were about right where the measured ones are large, but 1 to 2 μB too high where those are about 2 μB or less. Plain r²SCAN also gives moments, small or large, to many metals that have no magnetic order.", "r²SCAN's large moments on Mn made several metals' volumes over 5% too large in our tests."], "caution": "Some of these results are doubtful; see the notes after them.", "structure": {"cell": {"a": 3.955, "c": 3.633}, "sites": [["Mn", "2e", 0, 0.5, 0.5], ["Rh", "1a", 0, 0, 0], ["Pt", "1c", 0.5, 0.5, 0]], "relaxed_in": "r²SCAN", "starting_structure": "a calculated one from the Open Quantum Materials Database"}, "values": {"magnetic_order": "antiferromagnetic", "kind_of_order_is_decided_in_this_method": true, "net_moment_μB_per_formula_unit": 0.0, "site_moments_μB": {"Mn": [3.91, -3.91]}, "with_spin_orbit": {"sizes_of_spin_moments_μB": {"Mn": 3.89}}, "without_it_on_the_same_k_points": {"sizes_of_spin_moments_μB": {"Mn": 3.91}}, "list_of_orders": [{"order": "the ground state's order (spins opposed in all of the Mn–Mn pairs at 2.80 Å and none at 3.63 Å)", "energy_meV_per_magnetic_atom": -288}, {"order": "spins opposed in half of the Mn–Mn pairs at 2.80 Å and none at 3.63 Å", "energy_meV_per_magnetic_atom": -172}, {"order": "spins opposed in all of the Mn–Mn pairs at 2.80 Å and all at 3.63 Å", "energy_meV_per_magnetic_atom": -152}, {"order": "spins opposed in none of the Mn–Mn pairs at 2.80 Å and all at 3.63 Å", "energy_meV_per_magnetic_atom": -92}, {"order": "parallel spins", "energy_meV_per_magnetic_atom": 0}]}, "ground_state": {"method": "r²SCAN", "program": "dft", "energy_above_hull_meV_per_atom": 1}, "notes_on_the_results": {"notes": ["By their coarse meshes of k-points, the list's energies can be several meV off.", "The crystal's relaxation moved far from the starting structure.", "Spins are opposed in all of the Mn–Mn pairs at 2.80 Å and in none at 3.63 Å. The spins form alternating (100) layers, 2.0 Å apart.", "This is the lowest state found from 22 collinear starts. The list's distances and energies, per Mn, are from rougher runs with fewer k-points, on one structure close to the final one. With the two compared states relaxed and with the full k-points, this state lies 47 meV per Mn below parallel spins. The list leaves out further states, from −87 up."]}}